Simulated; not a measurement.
{"formula": "C8H19AlCl2N2", "space_group": "P2_1", "property": "Bader charges", "method": {"name": "r²SCAN+rVV10, with Bader's analysis of the density", "program": "our DFT code", "known_error": "In our tests on over 100 crystals, our DFT code's and VASP's mean charges of an element differed by 0.01 e in the median, and by about 0.3 e at most, in perchlorates, where our DFT code's match a calculation with all the electrons."}, "notes": ["Sites are numbered by element in the order of the structure's list, and are given only where an element's atoms differ by 0.05 e or more.", "A Bader charge is not an oxidation state: in a salt it's usually smaller, and in an alloy it also counts how the atoms share the space.", "Our own script averages the atoms' charges, and gives any maximum of the density on a bond between two like atoms of a non-metal or metalloid to those atoms.", "The remaining notes are on the crystal's structure and ground state.", "In a crystal of molecules, the gap in r²SCAN+rVV10 was typically 35 to 45% narrower than by G₀W₀ in our tests."], "values": {"mean_charges_e": {"N": -1.39, "H": 0.03, "Al": 2.47, "C": 0.19, "Cl": -0.84}, "charges_of_unlike_sites_e": {"N1": -1.5, "N2": -1.27, "H1": 0.0, "H2": 0.0, "H3": 0.02, "H4": -0.01, "H5": 0.02, "H6": 0.05, "H7": 0.05, "H8": 0.07, "H9": 0.06, "H10": 0.07, "H11": 0.0, "H12": 0.0, "H13": 0.0, "H14": 0.04, "H15": 0.05, "H16": 0.04, "H17": 0.0, "H18": -0.02, "H19": 0.03, "C1": 0.38, "C2": -0.03, "C3": -0.04, "C4": 0.45, "C5": 0.26, "C6": 0.25, "C7": 0.26, "C8": -0.03}, "mean_basin_volumes_Å3": {"N": 11.8, "H": 6.8, "Al": 4.3, "C": 8.4, "Cl": 34.6}}, "structure": {"cell": {"a": 7.052, "b": 9.007, "c": 9.906, "beta": 108.39}, "sites": [["N", "2a", 0.0734, 0, 0.275], ["N", "2a", 0.2115, 0.3309, 0.9061], ["H", "2a", 0.0824, 0.2409, 0.4613], ["H", "2a", 0.0966, 0.9803, 0.5593], ["H", "2a", 0.15, 0.6626, 0.736], ["H", "2a", 0.1808, 0.4967, 0.6509], ["H", "2a", 0.192, 0.2819, 0.328], ["H", "2a", 0.2134, 0.2547, 0.7044], ["H", "2a", 0.2381, 0.5549, 0.9653], ["H", "2a", 0.2417, 0.1145, 0.8345], ["H", "2a", 0.2481, 0.1802, 0.0747], ["H", "2a", 0.2594, 0.3705, 0.1238], ["H", "2a", 0.2565, 0.8469, 0.5193], ["H", "2a", 0.3447, 0.2589, 0.5068], ["H", "2a", 0.359, 1.0029, 0.6266], ["H", "2a", 0.4236, 0.4923, 0.8914], ["H", "2a", 0.4455, 0.2361, 0.8434], ["H", "2a", 0.4654, 0.2877, 0.084], ["H", "2a", 0.4407, 0.0992, 0.2845], ["H", "2a", 0.4466, 0.9124, 0.3425], ["H", "2a", 0.4427, 0.5532, 0.5344], ["Al", "2a", 0.0825, 0.8439, 0.1642], ["C", "2a", 0.1305, 0.5418, 0.7374], ["C", "2a", 0.2111, 0.2185, 0.4254], ["C", "2a", 0.2361, 0.9654, 0.5346], ["C", "2a", 0.2329, 0.0526, 0.4003], ["C", "2a", 0.2648, 0.4875, 0.8814], ["C", "2a", 0.2831, 0.2272, 0.8161], ["C", "2a", 0.3026, 0.2896, 0.0574], ["C", "2a", 0.431, 0.0282, 0.3713], ["Cl", "2a", 0.1802, 0.8734, 0.9808], ["Cl", "2a", 0.2077, 0.6371, 0.2604]], "relaxed_in": "r²SCAN+rVV10", "starting_structure": "a measured one from the Crystallography Open Database"}, "ground_state": {"method": "r²SCAN+rVV10", "program": "our DFT code", "energy_above_hull_meV_per_atom": 115, "magnetic_order": "none"}, "run_times": {"this_property": ["Our DFT code, r²SCAN+rVV10 single point with Bader charges (64 atoms, 72 k-points): 40 s on 16 vCPUs (AMD EPYC)."]}}